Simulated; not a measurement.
{"formula": "Ag2HgSiS4", "space_group": "I-42m", "property": "point defect", "of": {"defect": "La on Hg's site"}, "method": {"name": "r²SCAN supercell at one k-point, searched from several starting structures in PBEsol, corrected for its size, and set against HSE06's band edges", "program": "VASP 6.6.1, with our DFT code for the band edges and the permittivity, and pydefect 0.10.1 for the correction"}, "notes": ["Charges from +1 to −1 were calculated, in a supercell of 48 atoms whose images lie 10.5 Å apart. There, at one mean-value k-point, away from Γ, VASP relaxed ten defect structures with PBEsol, and then, with r²SCAN, the best at each charge that the defect held. A relaxation stops, often at its first step in the second functional, once it is predicted to gain under 4 meV more in the first or 8 meV in the second, and that gain is counted. One that runs out of steps may have up to 50 meV left. The size correction (after Kumagai and Oba) uses a static permittivity of 9.4 to 15.1 by axis.", "Only the nearest neighbours are listed, so longer bonds may be left out.", "The remaining notes are on the crystal's structure and ground state.", "r²SCAN puts Cu's and Ag's filled d levels too high, so such a compound's gap is typically 0.6 to 1.1 eV too narrow, and can close."], "caution": "Some of these results are doubtful; see the notes after them.", "values": {"stable_charges": null, "transition_levels": null, "formation_energy_with_fermi_level_at_valence_band_top_eV": null, "formation_energy_with_fermi_level_in_mid_gap_eV": null}, "structure": {"cell": {"a": 5.567, "c": 11.573}, "sites": [["Ag", "4d", 0, 0.5, 0.25], ["Hg", "2a", 0, 0, 0], ["Si", "2b", 0, 0, 0.5], ["S", "8i", 0.2155, 0.2155, 0.3873]], "relaxed_in": "r²SCAN", "starting_structure": "a calculated one, made by putting other elements into a structure from the Materials Project or the Crystallography Open Database and relaxing it with the learned potential PET-OMat"}, "ground_state": {"method": "r²SCAN", "program": "our DFT code", "energy_above_hull_meV_per_atom": 10, "magnetic_order": "none"}, "notes_on_the_results": {"notes": ["The band edges are HSE06's, by our DFT code, 1.5 eV apart. Aligned by the mean electrostatic potential, HSE06's valence-band top lies 0.49 eV below r²SCAN's, and its conduction-band bottom 0.24 eV above r²SCAN's, whose gap is 0.80 eV with the supercell's settings. These values leave out spin–orbit coupling, which hardly changes the ground state's gap. Unless it is said below, a deep level stays put while those edges move, so its depth changes by that edge's shift.", "The defect's levels aren't settled, since at a charge of −1 the whole cell rearranged. Started from the same rearrangement, the perfect supercell gains nothing that matters in PBEsol, so the rearrangement is the defect's own, and reaches too far for this cell.", "The study goes on without counting those runs of the defect, so none of the numbers below is settled. That leaves no calculated state at a charge of −1, though one there may be stable. It may lie far lower, so any formation energy below may be far too high, and any charge beyond those that were calculated is a guess. As the Fermi level rises through the gap, the defect's charge goes from +1 to 0. (+1/0) is shallow: no deeper state of its electron was found, and a hydrogen-like model with a calculated band mass of 0.2 free-electron masses binds it by roughly 0.017 eV.", "At a charge of +1, it has 4 S at 2.79 Å, where Hg had 4 S at 2.59 Å.", "Formation energy, not settled: 1.17 eV with the Fermi level in mid-gap (0.40 eV at the valence-band top and 1.92 eV at the conduction-band bottom), under the conditions of growth that favour the defect most, with chemical potentials, counted from the elements at 0 K, of −5.86 eV for La and 0.00 eV for Hg, in equilibrium with elemental Hg, solid HgS from the Materials Project, solid Ag₄HgSi₂S₇ (structure by analogy), solid Ag₈SiS₆ from the Materials Project and solid La₃AgSiS₇ from the Materials Project. These energies put the crystal 2 meV per atom above its competing phases of other formulas, which is within the functional's error, so it is taken as level with them, which narrows the chemical potentials' range or fixes them.", "At a charge of −1 at least one starting structure didn't settle, or rearranged the whole cell, and is left out. Where La has a partly filled d or f shell, its levels are less sure, since r²SCAN misplaces such a shell.", "These further numbers aren't settled. A state at a charge of −1 isn't counted, since the whole cell rearranged. If it is counted, then by r²SCAN's own states, at +1 and −1, (+1/−1) lies 0.06 eV below the conduction-band bottom.", "The remaining notes are on the crystal's structure and ground state.", "The crystal lies 10 meV per atom above another structure of this formula, one built by analogy with a form of Cu₂HgSiS₄, in space group Pmn2_1."], "on_the_method": {"known_error": "Twenty donors' levels were 0.15 eV from measured ones on average, but the seven deeper than 0.1 eV were 0.4 off and the worst 1.4; formation energies were 0.5 eV off for Schottky and Frenkel pairs, nearly all in halides, and a like calculation of neutral oxygen vacancies was 0.8 eV off."}}, "run_times": {"this_property": ["Our DFT code, HSE06 single point with band energies (8 atoms, 75 k-points, bands at 3 k-points): 37 s on 16 vCPUs (AMD EPYC).", "Our DFT code, r²SCAN single point with band energies (8 atoms, 147 k-points, bands at 4 k-points): 7 s on 4 vCPUs (AMD EPYC).", "Our DFT code, r²SCAN DFPT Γ-point phonons, permittivity and Born charges with their ground state (8 atoms, 147 k-points, 8×8×8 k-mesh for the density and further k-points of its own for the field's response): 43 s on 16 vCPUs (AMD EPYC).", "Our DFT code, r²SCAN DFPT Γ-point phonons with their ground state (8 atoms, 600 k-points): 47 s on 16 vCPUs (AMD EPYC).", "pydefect, finite-size charge corrections, 11 runs: 2 to 4 s each on 4 vCPUs (AMD EPYC), summing to 27 s.", "Its runs, timed or not, include those on the perfect crystal, and any on an element, but not those behind its hull of competing phases."]}}